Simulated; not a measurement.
{"formula": "Mg2Ni", "space_group": "I4/mmm", "property": "plasma frequency and Fermi velocity", "method": {"name": "r²SCAN", "program": "The DFT code and BoltzTraP2 26.3.1", "known_error": "In our tests on 28 metals, its plasma frequencies missed the measured ones by 13% in the median and were mostly too high, most of all in the magnets Fe and FeSn, at 1.7 and 2.6 times the measured."}, "notes": ["BoltzTraP2 interpolated the bands from 330 irreducible k-points. The sums over the Fermi surface are at 300 K, without spin–orbit coupling. The plasma frequency is Drude's, unscreened. All electrons are taken to have one mean free path λ, which isn't calculated. Correlations that make electrons heavier are left out.", "These are the figures of the magnetic order that is given, and can change much with that order."], "caution": "The crystal's structure or ground state is in some doubt; see the notes after the results.", "values": {"plasma_frequency_eV": 6.03, "rms_fermi_velocity_1e5_m_per_s": 7.72, "resistivity_times_mean_free_path_1e-16_ohm_m2": 12.3, "lowest_plasma_frequency_eV": 5.89, "highest_plasma_frequency_eV": 6.3, "resistivity_times_mean_free_path_along_best_axis_1e-16_ohm_m2": 11.9, "resistivity_times_mean_free_path_along_worst_axis_1e-16_ohm_m2": 12.6, "spin_polarisation_of_current_percent": 52}, "structure": {"cell": {"a": 3.062, "c": 10.544}, "sites": [["Mg", "4e", 0, 0, 0.3591], ["Ni", "2a", 0, 0, 0]], "relaxed_in": "r²SCAN", "starting_structure": "a calculated one from the Open Quantum Materials Database"}, "ground_state": {"method": "r²SCAN", "program": "dft", "energy_above_hull_meV_per_atom": 44, "magnetic_order": "ferromagnetic"}, "notes_on_the_results": {"notes": ["The plasma frequency is 5.89 eV in the ab plane and 6.30 along c, with a root mean square of 6.03.", "The resistivity times λ is 12.6 × 10⁻¹⁶ Ω m² in the ab plane and 11.9 along c, with a harmonic mean of 12.3.", "The mean plasma frequency is 5.26 eV for the majority spin and 2.95 eV for the minority spin, which add in squares. In these sums the two spins have 0.18 and 0.21 states per eV and atom, with root-mean-square velocities of 9.86 and 5.17 × 10⁵ m/s. With one relaxation time, the current's spin polarisation is 52%, in favour of the majority spin.", "The remaining notes are on the crystal's structure and ground state.", "The crystal lies 44 meV per atom above another structure of this formula, a measured one (COD 1008171) in space group P6_222.", "DFT often gives a metal weak moments that the real one lacks, so this one's may not be real."]}, "run_times": {"this_property": ["r²SCAN single point with band energies (3 atoms, 4,608 k-points, bands at 161 k-points, spin-polarised): 24 s on 4 vCPUs (Intel Xeon).", "r²SCAN single point with band energies, 2 runs (3 atoms, 4,608 k-points, spin-polarised): 8 s (bands at 330 k-points) and 10 s (bands at 320 k-points) on 16 vCPUs (Intel Xeon).", "BoltzTraP2, band interpolation and Boltzmann transport, 2 runs (3 atoms, 7 bands): 10 s (330 irreducible k-points) and 13 s (161 irreducible k-points) on 4 vCPUs (AMD EPYC).", "Together these used 7.9 vCPU-minutes."]}}